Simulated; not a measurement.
{"material": "Sb(0001) on Hf-ended HfB₂(0001) (aluminium diboride structure)", "family": "metal films on borides", "design": {"metal": "Sb(0001)", "substrate": "HfB2(0001):Hf"}, "interface": "Sb(0001) on Hf-ended HfB₂(0001) (aluminium diboride structure)", "metal_structure": "α-arsenic", "model": "A clean film on a clean face, at 0 K. It is strained to a common cell with at least six of its atoms to a layer, and never to a smaller one or a multiple of that, even where the two lattices match, so it usually meets the face at many different sites. The work of adhesion is the work to part them, or twice the metal's surface energy if that is less. The contact angle follows from it by the Young–Dupré equation.", "method": "r²SCAN+rVV10 with PAW at 450 eV, in the DFT code. The learned potential PET-MAD searched for the face's reconstruction and the film's placing, and DFT relaxed the lowest that it found, with the ceramic's lower half held and the film's outer layers rigid. There is no dipole correction. The metal's surface energy is for the film's own strain, by r²SCAN+rVV10, with its own PAW datasets and a smooth cutoff centred on 300 eV. The crystal was strained in the plane as the film is, and its planes' spacing was relaxed. A slab of eight such planes, with one cell in the plane and so no room to reconstruct, was relaxed, and counted from that crystal. With no strain that method gives 0.29 J/m², against 0.30 at 450 eV in the DFT code. Each material's crystal, the ceramic's surface energy and an insulator's band edges were calculated once beforehand, and aren't among this design's timed runs. The crystals and edges are from the DFT code, and a surface energy whose method isn't given above is from the DFT code.", "check_against_measurements": {"summary": "The work of adhesion was compared with published wetting, mostly read at second hand (Samsonov 1973, Passerone 2006 and 2007, and others). Nearly all is of liquid drops, whose works were divided by 0.78, the median ratio of the liquids' measured tensions to the calculated surface energies. On 18 pairs, changes were 1.21 J/m² off, against 1.36 for predicting none. All 18 were calculated to wet fully, though 13 were measured at over 90°, perhaps on oxidised faces. Each value is then twice the metal's surface energy, whatever the substrate. With one disputed pair, Cu on TiB₂, the method is no better than predicting no change. The height is unchecked. Those pairs are all on TiB₂, ZrB₂ and HfB₂, so the other borides are unchecked, as are films of Sb, Bi and compounds.", "properties": {"work of adhesion": {"bar": "missed, with an error in a change of 1.21 J/m² where at most 0.45 was allowed, and 55% of signs right where 80% were needed", "least_change_taken_as_resolved": "1.3 J/m²"}}}, "caution": "Some of these results are doubtful; see the notes after them.", "work_of_adhesion_J_per_m2": 0.42, "work_to_part_J_per_m2": 2.0, "work_to_part_before_sides_relax_J_per_m2": 2.19, "work_to_part_by_PET_MAD_J_per_m2": 2.08, "given_back_as_sides_relax_J_per_m2": {"film": 0.17, "ceramic": 0.03}, "contact_angle_degrees": 0, "metal_surface_energy_J_per_m2": 0.21, "ceramic_surface_energy_mean_of_both_faces_J_per_m2": 4.41, "first_layer_above_highest_ceramic_atom_angstrom": 2.43, "first_layer_to_nearest_ceramic_atom": {"Sb–Hf": {"least_angstrom": 2.76, "mean_angstrom": 2.83, "film_atoms": 7, "film_atoms_near_the_least": 7, "near_means_within_angstrom": 0.35}, "Sb–B": {"least_angstrom": 4.08, "mean_angstrom": 4.26, "film_atoms": 7, "film_atoms_near_the_least": 5, "near_means_within_angstrom": 0.35}}, "in_the_top_angstrom_of_a_cell_of_the_bare_face": "1 Hf", "area_angstrom2": 102.0, "film_principal_strains": [-0.0524, -0.0524], "angle_as_laid_between_film_shortest_in_plane_bond_and_face_shortest_repeat_degrees": 10.9, "k_mesh": [3, 3, 1], "crystals": ["Sb is indexed in R-3m, with a = 4.328 Å, c = 11.344 Å, as DFT relaxed it. It started from the Crystallography Open Database's entry 9009655, which PET-MAD relaxed first."], "structure_relaxed_by_PET_MAD": {"cell_angstrom": [[9.397, 5.425, 0.0], [-9.397, 5.425, 0.0], [0.0, 0.0, 31.509]], "elements": ["Hf", "Hf", "Hf", "Hf", "Hf", "Hf", "Hf", "Hf", "Hf", "Hf", "Hf", "Hf", "B", "B", "B", "B", "B", "B", "B", "B", "B", "B", "B", "B", "B", "B", "B", "B", "B", "B", "B", "B", "B", "B", "B", "B", "Hf", "Hf", "Hf", "Hf", "Hf", "Hf", "Hf", "Hf", "Hf", "Hf", "Hf", "Hf", "B", "B", "B", "B", "B", "B", "B", "B", "B", "B", "B", "B", "B", "B", "B", "B", "B", "B", "B", "B", "B", "B", "B", "B", "Hf", "Hf", "Hf", "Hf", "Hf", "Hf", "Hf", "Hf", "Hf", "Hf", "Hf", "Hf", "B", "B", "B", "B", "B", "B", "B", "B", "B", "B", "B", "B", "B", "B", "B", "B", "B", "B", "B", "B", "B", "B", "B", "B", "Sb", "Sb", "Sb", "Sb", "Sb", "Sb", "Sb", "Sb", "Sb", "Sb", "Sb", "Sb", "Sb", "Sb", "Sb", "Sb", "Sb", "Sb", "Sb", "Sb", "Sb", "Sb", "Sb", "Sb", "Sb", "Sb", "Sb", "Sb", "Sb", "Sb", "Sb", "Sb", "Sb", "Sb", "Sb", "Sb", "Sb", "Sb", "Sb", "Sb", "Sb", "Sb"], "positions_angstrom": [[-6.284, 5.445, 14.071], [-4.7, 2.693, 14.067], [-3.118, 5.433, 14.087], [-1.547, 8.169, 13.985], [-1.58, 2.688, 14.023], [0.005, 5.442, 14.062], [1.554, 8.164, 14.037], [-9.418, 5.435, 13.988], [1.544, 2.714, 14.048], [3.141, 5.413, 14.06], [-4.674, 8.142, 14.037], [6.277, 5.406, 13.987], [-6.26, 3.627, 12.371], [4.69, 6.328, 12.355], [-3.142, 3.622, 12.37], [-1.563, 6.327, 12.361], [-1.574, 0.911, 12.314], [-0.007, 3.627, 12.361], [1.572, 6.333, 12.367], [0.011, 9.05, 12.32], [-7.829, 6.341, 12.346], [3.129, 3.614, 12.365], [-4.695, 6.326, 12.375], [-3.133, 9.034, 12.323], [-4.7, 4.525, 12.387], [6.251, 7.235, 12.345], [-1.569, 4.523, 12.371], [0.01, 7.234, 12.343], [-0.005, 1.82, 12.332], [1.564, 4.525, 12.363], [3.129, 7.235, 12.368], [1.572, 9.959, 12.347], [-6.264, 7.239, 12.367], [4.691, 4.515, 12.341], [-3.128, 7.225, 12.356], [-1.565, 9.949, 12.301], [-6.259, 5.429, 10.637], [-4.703, 2.72, 10.638], [-3.135, 5.424, 10.639], [-1.566, 8.131, 10.624], [-1.572, 2.724, 10.63], [-0.0, 5.426, 10.636], [1.574, 8.139, 10.632], [0.005, 0.006, 10.617], [1.568, 2.72, 10.633], [3.128, 5.428, 10.635], [4.693, 2.708, 10.633], [6.256, 5.429, 10.62], [-6.265, 3.617, 8.891], [4.698, 6.33, 8.891], [-3.132, 3.617, 8.891], [-1.566, 6.33, 8.891], [-1.566, 0.904, 8.891], [0.0, 3.617, 8.891], [1.566, 6.33, 8.891], [0.0, 9.042, 8.891], [1.566, 0.904, 8.891], [3.132, 3.617, 8.891], [-4.698, 6.33, 8.891], [6.265, 3.617, 8.891], [-4.698, 4.521, 8.891], [-3.132, 1.808, 8.891], [-1.566, 4.521, 8.891], [0.0, 7.234, 8.891], [0.0, 1.808, 8.891], [1.566, 4.521, 8.891], [3.132, 7.234, 8.891], [-7.831, 4.521, 8.891], [3.132, 1.808, 8.891], [4.698, 4.521, 8.891], [-3.132, 7.234, 8.891], [7.831, 4.521, 8.891], [-6.265, 5.425, 7.114], [-4.698, 2.713, 7.114], [-3.132, 5.425, 7.114], [-1.566, 8.138, 7.114], [-1.566, 2.713, 7.114], [-0.0, 5.425, 7.114], [1.566, 8.138, 7.114], [0.0, 0.0, 7.114], [1.566, 2.713, 7.114], [3.132, 5.425, 7.114], [4.698, 2.713, 7.114], [6.265, 5.425, 7.114], [-6.264, 3.617, 5.5], [4.699, 6.33, 5.5], [-3.132, 3.617, 5.5], [-1.566, 6.33, 5.5], [-1.566, 0.905, 5.5], [0.001, 3.617, 5.5], [1.567, 6.33, 5.5], [0.001, 9.043, 5.5], [1.567, 0.905, 5.5], [3.133, 3.617, 5.5], [-4.698, 6.33, 5.5], [6.265, 3.617, 5.5], [-4.699, 4.521, 5.5], [6.264, 7.233, 5.5], [-1.567, 4.521, 5.5], [-0.001, 7.233, 5.5], [-0.001, 1.808, 5.5], [1.566, 4.521, 5.5], [3.132, 7.233, 5.5], [1.566, 9.946, 5.5], [3.132, 1.808, 5.5], [4.698, 4.521, 5.5], [-3.133, 7.233, 5.5], [7.83, 4.521, 5.5], [5.965, 6.178, 16.648], [8.648, 9.22, 16.552], [4.592, 9.886, 16.49], [0.635, 10.537, 16.686], [11.336, 12.144, 16.556], [7.07, 12.94, 16.585], [12.554, 8.283, 16.537], [4.124, 7.6, 18.3], [6.786, 10.646, 18.278], [2.822, 11.396, 18.304], [8.24, 6.81, 18.326], [9.445, 13.664, 18.307], [14.799, 9.178, 18.27], [10.851, 9.879, 18.331], [7.695, 4.454, 20.718], [10.38, 7.554, 20.718], [6.352, 8.329, 20.718], [2.325, 9.104, 20.718], [13.065, 10.654, 20.718], [9.037, 11.429, 20.718], [5.01, 12.204, 20.718], [5.905, 6.004, 22.228], [8.59, 9.104, 22.228], [4.563, 9.879, 22.228], [0.535, 10.654, 22.228], [11.275, 12.204, 22.228], [7.248, 12.979, 22.228], [12.617, 8.329, 22.228], [4.115, 7.554, 24.499], [6.8, 10.654, 24.499], [2.773, 11.429, 24.499], [8.142, 6.779, 24.499], [9.485, 13.754, 24.499], [14.855, 9.104, 24.499], [10.827, 9.879, 24.499], [7.695, 4.454, 26.009], [10.38, 7.554, 26.009], [6.352, 8.329, 26.009], [2.325, 9.104, 26.009], [13.065, 10.654, 26.009], [9.037, 11.429, 26.009], [5.01, 12.204, 26.009]]}, "structure_relaxed_by_DFT": {"cell_angstrom": [[9.397, 5.425, 0.0], [-9.397, 5.425, 0.0], [0.0, 0.0, 31.509]], "elements": ["Hf", "Hf", "Hf", "Hf", "Hf", "Hf", "Hf", "Hf", "Hf", "Hf", "Hf", "Hf", "B", "B", "B", "B", "B", "B", "B", "B", "B", "B", "B", "B", "B", "B", "B", "B", "B", "B", "B", "B", "B", "B", "B", "B", "Hf", "Hf", "Hf", "Hf", "Hf", "Hf", "Hf", "Hf", "Hf", "Hf", "Hf", "Hf", "B", "B", "B", "B", "B", "B", "B", "B", "B", "B", "B", "B", "B", "B", "B", "B", "B", "B", "B", "B", "B", "B", "B", "B", "Hf", "Hf", "Hf", "Hf", "Hf", "Hf", "Hf", "Hf", "Hf", "Hf", "Hf", "Hf", "B", "B", "B", "B", "B", "B", "B", "B", "B", "B", "B", "B", "B", "B", "B", "B", "B", "B", "B", "B", "B", "B", "B", "B", "Sb", "Sb", "Sb", "Sb", "Sb", "Sb", "Sb", "Sb", "Sb", "Sb", "Sb", "Sb", "Sb", "Sb", "Sb", "Sb", "Sb", "Sb", "Sb", "Sb", "Sb", "Sb", "Sb", "Sb", "Sb", "Sb", "Sb", "Sb", "Sb", "Sb", "Sb", "Sb", "Sb", "Sb", "Sb", "Sb", "Sb", "Sb", "Sb", "Sb", "Sb", "Sb"], "positions_angstrom": [[-6.28, 5.44, 14.104], [-4.695, 2.691, 14.094], [-3.117, 5.431, 14.123], [-1.549, 8.159, 13.986], [-1.579, 2.69, 14.035], [0.011, 5.444, 14.076], [1.561, 8.162, 14.048], [-9.411, 5.426, 13.98], [1.538, 2.715, 14.063], [3.145, 5.406, 14.074], [-4.671, 8.137, 14.063], [6.275, 5.41, 13.98], [-6.258, 3.623, 12.39], [4.691, 6.327, 12.371], [-3.139, 3.62, 12.39], [-1.561, 6.323, 12.379], [-1.573, 0.908, 12.333], [-0.006, 3.623, 12.379], [1.574, 6.331, 12.385], [0.011, 9.047, 12.337], [-7.826, 6.338, 12.371], [3.132, 3.611, 12.385], [-4.695, 6.325, 12.398], [-3.13, 9.031, 12.342], [-4.697, 4.523, 12.403], [6.254, 7.236, 12.358], [-1.569, 4.524, 12.387], [0.011, 7.234, 12.364], [-0.004, 1.817, 12.356], [1.567, 4.523, 12.389], [3.135, 7.235, 12.385], [1.578, 9.956, 12.362], [-6.261, 7.235, 12.388], [4.695, 4.511, 12.364], [-3.128, 7.222, 12.37], [-1.563, 9.946, 12.324], [-6.258, 5.427, 10.647], [-4.701, 2.717, 10.646], [-3.133, 5.422, 10.648], [-1.564, 8.13, 10.63], [-1.568, 2.72, 10.639], [0.002, 5.424, 10.645], [1.574, 8.136, 10.64], [0.006, 0.004, 10.627], [1.569, 2.717, 10.644], [3.13, 5.425, 10.645], [4.695, 2.708, 10.642], [6.258, 5.426, 10.628], [-6.265, 3.617, 8.891], [4.698, 6.33, 8.891], [-3.132, 3.617, 8.891], [-1.566, 6.33, 8.891], [-1.566, 0.904, 8.891], [0.0, 3.617, 8.891], [1.566, 6.33, 8.891], [0.0, 9.042, 8.891], [1.566, 0.904, 8.891], [3.132, 3.617, 8.891], [-4.698, 6.33, 8.891], [6.265, 3.617, 8.891], [-4.698, 4.521, 8.891], [-3.132, 1.808, 8.891], [-1.566, 4.521, 8.891], [0.0, 7.234, 8.891], [0.0, 1.808, 8.891], [1.566, 4.521, 8.891], [3.132, 7.234, 8.891], [-7.831, 4.521, 8.891], [3.132, 1.808, 8.891], [4.698, 4.521, 8.891], [-3.132, 7.234, 8.891], [7.831, 4.521, 8.891], [-6.265, 5.425, 7.114], [-4.698, 2.713, 7.114], [-3.132, 5.425, 7.114], [-1.566, 8.138, 7.114], [-1.566, 2.713, 7.114], [0.0, 5.425, 7.114], [1.566, 8.138, 7.114], [0.0, 0.0, 7.114], [1.566, 2.713, 7.114], [3.132, 5.425, 7.114], [4.698, 2.713, 7.114], [6.265, 5.425, 7.114], [-6.264, 3.617, 5.5], [4.699, 6.33, 5.5], [-3.132, 3.617, 5.5], [-1.566, 6.33, 5.5], [-1.566, 0.905, 5.5], [0.001, 3.617, 5.5], [1.567, 6.33, 5.5], [0.001, 9.043, 5.5], [1.567, 0.905, 5.5], [3.133, 3.617, 5.5], [-4.698, 6.33, 5.5], [6.265, 3.617, 5.5], [-4.699, 4.521, 5.5], [6.264, 7.233, 5.5], [-1.567, 4.521, 5.5], [-0.001, 7.233, 5.5], [-0.001, 1.808, 5.5], [1.566, 4.521, 5.5], [3.132, 7.233, 5.5], [1.566, 9.946, 5.5], [3.132, 1.808, 5.5], [4.698, 4.521, 5.5], [-3.133, 7.233, 5.5], [7.83, 4.521, 5.5], [5.968, 6.099, 16.64], [8.677, 9.12, 16.518], [4.592, 9.876, 16.485], [0.584, 10.564, 16.662], [11.207, 12.131, 16.497], [7.095, 12.98, 16.577], [12.605, 8.378, 16.511], [4.095, 7.565, 18.216], [6.808, 10.647, 18.219], [2.816, 11.425, 18.236], [8.178, 6.762, 18.444], [9.432, 13.736, 18.402], [14.848, 9.14, 18.39], [10.827, 9.874, 18.3], [7.696, 4.456, 20.684], [10.381, 7.556, 20.684], [6.354, 8.331, 20.684], [2.326, 9.106, 20.684], [13.066, 10.656, 20.684], [9.038, 11.431, 20.684], [5.011, 12.206, 20.684], [5.906, 6.006, 22.195], [8.591, 9.106, 22.195], [4.564, 9.881, 22.195], [0.536, 10.656, 22.195], [11.276, 12.206, 22.195], [7.248, 12.981, 22.195], [12.618, 8.331, 22.195], [4.116, 7.556, 24.466], [6.801, 10.656, 24.466], [2.774, 11.431, 24.466], [8.143, 6.781, 24.466], [9.486, 13.756, 24.466], [14.856, 9.106, 24.466], [10.828, 9.881, 24.466], [7.696, 4.456, 25.976], [10.381, 7.556, 25.976], [6.354, 8.331, 25.976], [2.326, 9.106, 25.976], [13.066, 10.656, 25.976], [9.038, 11.431, 25.976], [5.011, 12.206, 25.976]]}, "work_of_adhesion_is_capped": "The calculated work to part is larger than the metal's own work of cohesion, so the work of adhesion is the latter. The work to part is the interface's, and a margin of under about 0.1 J/m² doesn't settle which would break first.", "notes_on_the_results": {"warnings": ["To fit the cell, the film's area is reduced by over 5%. The metal's surface energy is that strained film's. The comparison with measurements used unstrained ones, so it doesn't test this one.", "The work to part, the contact angle and any cap on the work of adhesion are the strained film's too. A thick film or a drop would shed the strain, and its values would need a less strained cell."]}, "run_times": ["search of a film's placings with PET-MAD (150 atoms): 51 s on 16 vCPUs (AMD EPYC).", "r²SCAN+rVV10 relaxation of a slab, 5 runs (42 to 150 atoms): 92 to 523 s each on 16 vCPUs (AMD EPYC, Intel Xeon).", "r²SCAN+rVV10 relaxation of a metal's crystal and slab, 2 runs (8 atoms): 34 to 100 s each on 16 vCPUs (Intel Xeon)."]}